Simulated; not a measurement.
{"reaction": "SnCl3(NEt2) → SnCl3(NHEt) + C2H4", "what": "Loss of an alkene from NEt2 in trichloro(diethylamido)tin, in the gas", "ligands": {"NEt2": "diethylamido", "NHEt": "ethylamido"}, "about": "Each species is calculated as one uncharged molecule in vacuum, in its lowest form found, whatever its form in a real solid, liquid or vapour. Molecules are chosen to fill series, and some have never been made.", "series": ["Loss of an alkene from NEt2 in MCl3(NEt2), in the gas", "Loss of an alkene from X in SnCl3X, in the gas", "Loss of an alkene from NEt2 in Sn(NEt2)Z3, in the gas"], "method": {"program": "The DFT code, in Gaussian basis sets, with all electrons and scalar relativity (X2C).", "structures": "Shapes, conformers and spins were searched with the learned potential OrbMol-v2. The lowest few of each spin were then relaxed in PBE0-D3(BJ), which also gave the harmonic vibrations. That used x2c-TZVPPall on C and H, and the energies' basis on other atoms.", "energies": "Single points on those structures, each with a search for lower electronic states, in x2c-TZVPPall (quadruple zeta from K on) with added diffuse functions, and with no counterpoise correction. Open shells are unrestricted, and so is a singlet where that lowers it. Each species has the spin that is lowest in ωB97M-V, which is the main method. ωB97M(2) is a double hybrid.", "CCSD(T)": "On restricted Hartree–Fock orbitals, in x2c-TZVPPall, plus MP2's change on going to x2c-QZVPPall with added diffuse functions. Hf to Hg instead have cc-pwCVTZ-PP and cc-pwCVQZ-PP, with core potentials. The valence is correlated, with any shells just under it, and the rest is frozen. It isn't extrapolated to a complete basis.", "thermal_terms": "An ideal gas at 1 bar, of rigid rotors with PBE0-D3(BJ)'s unscaled harmonic vibrations. The entropy of modes under about 100 cm⁻¹ is damped by Grimme's formula. Only one conformer counts, so entropies and free energies of floppy molecules are rough. All the methods share these terms, and the spin–orbit shift.", "charges_and_bond_orders": "Intrinsic charges and spin populations come from the DFT code's own form of intrinsic atomic orbitals, and bond orders are Wiberg–Mayer indices in similar orbitals.", "spin_orbit_coupling": "Its shift is that of self-consistent two-component PBE0, in a triple-zeta basis with spin–orbit core potentials on heavy atoms. A light degenerate radical has its first-order lowering instead, and a free F, Cl or Br atom has its hydride's shift plus that lowering (an atom's from the DFT code's built-in PBE atom)."}, "check_against_measurements": "This kind of step is unchecked, as the check had no such case. On 16 measured enthalpies of reductive elimination (of H2, CH4, SiH4 or a halogen, mostly from groups 13 and 14), ωB97M-V is off by a mean of 11 kJ/mol (3.7%), and passes the marks that were set beforehand.", "check_of_the_search": "Of 139 random reactions that were searched again, with 2.5 times the effort and other random starts, 0 of 263 species and 2 of 32 saddles came out over 4 kJ/mol lower. The largest fall in a barrier was 41 kJ/mol (13%). The reaction enthalpies moved by a mean of 0.1 kJ/mol (0.04%). That leaves out 1 whose repeat hadn't ended.", "products_less_reactants": {"enthalpy_at_298_K_kJ_per_mol": {"ωB97M-V": 79.2, "PBE0-D3(BJ)": 92.4, "r²SCAN-D4": 83.3, "ωB97M(2)": 81.9, "CCSD(T)": 77.1}, "agreement": "The 5 values agree on its sign. They span 15 kJ/mol, or 19% of ωB97M-V's.", "its_parts_kJ_per_mol": {"ωB97M-V electronic energy": 89.6, "spin–orbit shift": 0.0, "PBE0-D3(BJ) zero-point energy": -13.5, "heating to 298 K": 3.1}, "PBE0-D3(BJ)_entropy_at_298_K_J_per_mol_K": 168, "ωB97M-V_Gibbs_energy_at_1_bar_kJ_per_mol": {"298 K": 29, "500 K": -6, "700 K": -41}, "D3(BJ)_dispersion's_part_of_PBE0's_value_kJ_per_mol": 15.7}, "barrier": {"path": "One step, in the reactant's spin, in which a hydrogen moves from the alkyl group's second carbon to the ligand's donor atom, whose bond to that group breaks. No other mechanism was searched, and one may be faster.", "search": "It's the lowest found in 24 tries with the learned potential OrbMol-v2, refined in PBE0-D3(BJ). Only the potential's own saddle, which lies close by, was followed downhill to both sides.", "check_against_measurements": "This kind of step is unchecked, as the check had no such case. A check on 9 measured activation energies (of β-hydride elimination from alkyls of B, Al and Ga, and of the decay of SiH4, Si2H6 and GeH4) missed its marks, as only 5 gave a saddle in PBE0. With ωB97M-V added for such saddles, 9 of the same cases give one, and ωB97M-V is off by a mean of 10 kJ/mol (6.3%), and most on Si2H6, whose saddle lies under its products. Its changes between like molecules are 83% off, and too few are clear for a verdict.", "from_the_separate_reactants_to_the_saddle_without_tunnelling": {"enthalpy_at_298_K_kJ_per_mol": {"ωB97M-V": 290.4, "PBE0-D3(BJ)": 256.9, "r²SCAN-D4": 236.4, "ωB97M(2)": 282.9, "CCSD(T)": 272.1}, "agreement": "The 5 values agree on its sign. They span 54 kJ/mol, or 19% of ωB97M-V's.", "its_parts_kJ_per_mol": {"ωB97M-V electronic energy": 306.3, "spin–orbit shift": 0.0, "PBE0-D3(BJ) zero-point energy": -16.2, "heating to 298 K": 0.3}, "PBE0-D3(BJ)_entropy_at_298_K_J_per_mol_K": 3, "ωB97M-V_Gibbs_energy_at_1_bar_kJ_per_mol": {"298 K": 289, "500 K": 289, "700 K": 289}, "D3(BJ)_dispersion's_part_of_PBE0's_value_kJ_per_mol": 1.1}, "saddle_in_PBE0-D3(BJ)": {"imaginary_wavenumber_cm⁻¹": 1238, "breaking": [{"bond": "C–H", "length_Å": 1.672, "order": 0.28}, {"bond": "N–C", "length_Å": 1.538, "order": 0.88}], "forming": [{"bond": "N–H", "length_Å": 1.157, "order": 0.58}], "moving_hydrogen's_intrinsic_charge_e": 0.28, "centre's_intrinsic_charge_e": 1.18, "atoms_Å": "Sn 0.000 0.000 0.000; Cl -1.511 -1.268 -1.273; Cl -1.131 1.805 0.937; Cl 0.692 -1.317 1.787; C 3.097 2.516 -1.375; C 1.679 2.161 -1.580; N 1.766 0.721 -1.045; C 2.088 -0.233 -2.148; C 2.498 -1.590 -1.627; H 3.323 3.257 -0.616; H 3.756 2.524 -2.235; H 2.795 1.050 -0.629; H 0.967 2.706 -0.961; H 1.313 2.134 -2.607; H 2.907 0.222 -2.709; H 1.227 -0.304 -2.815; H 1.679 -2.111 -1.124; H 2.819 -2.220 -2.457; H 3.326 -1.505 -0.922"}}, "rates": {"method": "Transition-state theory for this one path, with no tunnelling or recrossing. It's capped where the step or its reverse would outrun the collisions of hard spheres 5 Å across. It's the forward rate alone, in the high-pressure limit, so a small molecule at a reactor's pressure can be far slower, and a surface far faster. The rates aren't checked against measurements, and an error of 10 kJ/mol changes one 8-fold at 300 °C. The methods share their entropies, whose error can be tenfold too, and isn't in the spread.", "200 °C": {"log10_of_the_rate_per_s": {"ωB97M-V": -18.9, "PBE0-D3(BJ)": -15.2, "r²SCAN-D4": -13.0, "ωB97M(2)": -18.1, "CCSD(T)": -16.9}, "spread_across_methods_in_powers_of_ten": 6.0, "in_ωB97M-V": {"set_by": "the saddle", "ΔH_kJ_per_mol": 291, "log10_of_the_prefactor_of_exp(−ΔH/RT)_per_s": 13.2}}, "300 °C": {"log10_of_the_rate_per_s": {"ωB97M-V": -13.2, "PBE0-D3(BJ)": -10.2, "r²SCAN-D4": -8.3, "ωB97M(2)": -12.6, "CCSD(T)": -11.6}, "spread_across_methods_in_powers_of_ten": 4.9, "in_ωB97M-V": {"set_by": "the saddle", "ΔH_kJ_per_mol": 291, "log10_of_the_prefactor_of_exp(−ΔH/RT)_per_s": 13.3}}, "400 °C": {"log10_of_the_rate_per_s": {"ωB97M-V": -9.3, "PBE0-D3(BJ)": -6.6, "r²SCAN-D4": -5.1, "ωB97M(2)": -8.7, "CCSD(T)": -7.8}, "spread_across_methods_in_powers_of_ten": 4.2, "in_ωB97M-V": {"set_by": "the saddle", "ΔH_kJ_per_mol": 291, "log10_of_the_prefactor_of_exp(−ΔH/RT)_per_s": 13.3}}}, "species": [{"species": "SnCl3(NEt2)", "name": "trichloro(diethylamido)tin", "formula": "C4H10Cl3NSn", "spin": "singlet", "starts_relaxed": {"by the learned potential": 32, "by DFT, until clearly higher": 3}, "in_PBE0-D3(BJ)": {"bonds_to_the_centre": [{"ligand": "Cl", "count": 2, "distances_Å": {"Sn–Cl": 2.304}, "bond_order": 0.84, "relaxed_force_constant_N_per_m": 236, "ligand's_intrinsic_charge_e": -0.35}, {"ligand": "Cl", "count": 1, "distances_Å": {"Sn–Cl": 2.321}, "bond_order": 0.79, "relaxed_force_constant_N_per_m": 218, "ligand's_intrinsic_charge_e": -0.37}, {"ligand": "NEt2", "count": 1, "distances_Å": {"Sn–N": 2.004}, "bond_order": 0.84, "relaxed_force_constant_N_per_m": 263, "ligand's_intrinsic_charge_e": -0.25}], "angles_degrees": {"Cl–Sn–Cl": [106, 108], "Cl–Sn–N": [109, 113, 114]}, "centre's_charge_e": {"intrinsic": 1.32, "Bader": 2.07}, "dipole_moment_D": 3.51, "highest_filled_level_eV": -7.08, "orbital_gap_eV": 4.87, "zero_point_energy_kJ_per_mol": 374.1, "entropy_at_298_K_J_per_mol_K": 495, "strongest_harmonic_infrared_bands_[cm⁻¹,km/mol]": [[382, 79], [389, 60], [1214, 45], [2995, 46], [3115, 61]], "atoms_Å": "Sn 0.000 0.000 0.000; Cl -1.785 -1.358 -0.526; Cl -0.859 1.773 1.205; Cl 1.361 -1.242 1.412; C 2.528 2.435 -0.683; C 1.332 2.116 -1.566; N 0.936 0.714 -1.622; C 1.907 -0.165 -2.257; C 1.359 -1.554 -2.496; H 2.752 3.502 -0.718; H 3.422 1.896 -0.999; H 2.325 2.174 0.359; H 0.471 2.704 -1.240; H 1.539 2.422 -2.598; H 2.847 -0.236 -1.693; H 2.157 0.297 -3.220; H 0.428 -1.518 -3.062; H 2.082 -2.155 -3.048; H 1.169 -2.086 -1.557"}}, {"species": "SnCl3(NHEt)", "name": "trichloro(ethylamido)tin", "formula": "C2H6Cl3NSn", "spin": "singlet", "starts_relaxed": {"by the learned potential": 24, "by DFT, until clearly higher": 3}, "in_PBE0-D3(BJ)": {"bonds_to_the_centre": [{"ligand": "Cl", "count": 2, "distances_Å": {"Sn–Cl": 2.305}, "bond_order": 0.84, "relaxed_force_constant_N_per_m": 237, "ligand's_intrinsic_charge_e": -0.35}, {"ligand": "Cl", "count": 1, "distances_Å": {"Sn–Cl": 2.317}, "bond_order": 0.8, "relaxed_force_constant_N_per_m": 222, "ligand's_intrinsic_charge_e": -0.37}, {"ligand": "NHEt", "count": 1, "distances_Å": {"Sn–N": 1.998}, "bond_order": 0.86, "relaxed_force_constant_N_per_m": 272, "ligand's_intrinsic_charge_e": -0.27}], "angles_degrees": {"Cl–Sn–Cl": [106, 108, 109], "Cl–Sn–N": [107, 112, 114]}, "centre's_charge_e": {"intrinsic": 1.35, "Bader": 2.08}, "dipole_moment_D": 3.12, "highest_filled_level_eV": -7.69, "orbital_gap_eV": 5.4, "zero_point_energy_kJ_per_mol": 226.4, "entropy_at_298_K_J_per_mol_K": 444, "strongest_harmonic_infrared_bands_[cm⁻¹,km/mol]": [[388, 122], [432, 34], [499, 60], [1120, 35], [3009, 50]], "atoms_Å": "Sn 0.000 0.000 0.000; Cl -2.050 -0.427 -0.964; Cl -0.235 1.687 1.571; Cl 0.643 -1.879 1.161; C 3.247 0.663 -0.039; C 2.446 1.267 -1.170; N 1.271 0.453 -1.474; H 4.158 1.235 0.137; H 2.684 0.674 0.901; H 3.517 -0.370 -0.261; H 2.190 2.305 -0.926; H 3.060 1.295 -2.076; H 0.758 0.803 -2.274"}}, {"species": "C2H4", "name": "ethylene", "formula": "C2H4", "smiles": "C=C", "spin": "singlet"}], "run_times": ["search over shapes, conformers and spins, with the learned potential OrbMol-v2, 3 runs (6 to 19 atoms): 14 to 144 s each on 4 vCPUs (AMD EPYC).", "PBE0-D3(BJ) relaxations and vibrations, in the DFT code, 2 runs (13 to 19 atoms): 386 to 514 s each on 8 vCPUs (AMD EPYC).", "single points in four functionals, with PBE0's charges and bond orders, in the DFT code, 3 runs (13 to 19 atoms): 131 to 432 s each on 8 vCPUs (AMD EPYC).", "PBE0-D3(BJ) relaxations and vibrations, in the DFT code (6 atoms): 10 s on 4 vCPUs (AMD EPYC).", "single points in four functionals, with PBE0's charges and bond orders, in the DFT code (6 atoms): 17 s on 4 vCPUs (AMD EPYC).", "PBE0 single points without and with spin–orbit coupling, in the DFT code, 2 runs (19 atoms): 25 to 42 s each on 8 vCPUs (AMD EPYC).", "CCSD(T) in a triple-zeta basis, and MP2 in a quadruple-zeta one, in the DFT code, 2 runs (19 atoms): 414 to 762 s each on 32 vCPUs (AMD EPYC, Intel Xeon).", "PBE0 single points without and with spin–orbit coupling, in the DFT code, 2 runs (6 to 13 atoms): 3 to 25 s each on 4 vCPUs (AMD EPYC).", "CCSD(T) in a triple-zeta basis, and MP2 in a quadruple-zeta one, in the DFT code (13 atoms): 162 s on 16 vCPUs (AMD EPYC).", "CCSD(T) in a triple-zeta basis, and MP2 in a quadruple-zeta one, in the DFT code (6 atoms): 5 s on 4 vCPUs (AMD EPYC).", "search for the saddle point, with the learned potential OrbMol-v2 (19 atoms): 420 s on 4 vCPUs (AMD EPYC).", "PBE0-D3(BJ) saddle search and vibrations, in the DFT code (19 atoms): 315 s on 8 vCPUs (AMD EPYC)."]}